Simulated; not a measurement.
{"formula": "Ca2SbF", "space_group": "Cmce", "property": "orbital make-up of the electronic states", "method": {"name": "r²SCAN+rVV10, with Löwdin's projections of the states", "program": "our DFT code", "known_error": "In our tests on 61 crystals, our DFT code and VASP agreed within 0.05 eV on a centre and 1 point on a share nine times in ten, but another choice of orbitals often changes a share by 10 to 60% of itself, and typically moves a centre by 0.1 eV, or by 0.3 for an early metal's d and 0.7 for a metal's p."}, "notes": ["Our DFT code projects the states on free atoms' orbitals, made orthogonal by Löwdin's method, and our own script averages over energy, so counts and shares are approximate.", "A shell's centre is the mean energy of the middle 80% of its filled states, over all its element's atoms, and its marks are the means around their 10% and 90% points. Its count includes its share of the bonds, so a formally empty shell has one too.", "What a shell has below the lowest energy that is counted, as in the 2s bands of N, O and F, is left out, so its count can be short.", "Energies are from the valence-band top, and states are counted down to −12 eV, or −17 for Sb 5s. A shell may have gaps between its marks, so its centre is a mean and needn't be a level. Weight in a distant band can pull a mark far out, and the centre too.", "The shares of the highest filled and the lowest empty state are means over any states that are degenerate with them. Those within 0.3 eV can differ, since a flatter band nearby can outweigh that state.", "The rest of the states lies in shells that aren't named, such as most elements' outer s, or in no orbital, as between the atoms. Most metals' empty p shells aren't projected on, so their neighbours' counts and shares take in part of that weight.", "The empty d shell of Ca is projected on for the shares, and not for the counts.", "The d shell of Ca is wide enough to take in part of the neighbours' states, so its weight in the filled states can be too high.", "These states are calculated without spin–orbit coupling, which would split Sb 5p.", "The remaining notes are on the crystal's structure and ground state.", "The gap in r²SCAN+rVV10 is typically 20 to 30% too narrow, by our tests."], "structure": {"cell": {"a": 6.708, "b": 13.406, "c": 8.82}, "sites": [["Ca", "8e", 0.25, 0.1541, 0.25], ["Ca", "8f", 0, 0.1148, 0.6081], ["Sb", "8f", 0, 0.1668, 0.9416], ["F", "8f", 0, 0.0569, 0.3593]], "relaxed_in": "r²SCAN+rVV10", "starting_structure": "a calculated one from the Alexandria database"}, "values": {"filled_shells": {"Sb 5s": {"electrons_per_atom": 1.8, "centre_eV": -8.68, "lower_mark_eV": -9.1, "upper_mark_eV": -7.6}, "Sb 5p": {"electrons_per_atom": 4.9, "centre_eV": -1.78, "lower_mark_eV": -2.9, "upper_mark_eV": -0.8}, "F 2p": {"electrons_per_atom": 5.8, "centre_eV": -7.75, "lower_mark_eV": -8.1, "upper_mark_eV": -7.5}}, "shares_within_0.3_eV_of_the_valence_band_top_percent": {"Sb 5p": 78, "Ca 3d": 18, "F 2p": 1, "the rest": 3}, "shares_within_0.3_eV_of_the_conduction_band_bottom_percent": {"Ca 3d": 80, "Sb 5p": 3, "F 2p": 1, "Sb 5s": 1, "the rest": 15}, "shares_of_the_highest_filled_state_percent": {"Sb 5p": 85, "Ca 3d": 12, "F 2p": 1, "the rest": 2}, "shares_of_the_lowest_empty_state_percent": {"Ca 3d": 87, "Sb 5p": 1, "Sb 5s": 1, "the rest": 10}}, "ground_state": {"method": "r²SCAN+rVV10", "program": "our DFT code", "energy_above_hull_meV_per_atom": 83, "magnetic_order": "none"}, "run_times": {"this_property": ["Our DFT code, r²SCAN+rVV10 single point with density of states, 2 runs (16 atoms, 75 k-points, 700-point k-mesh for the density of states): 34 to 42 s each on 16 vCPUs (AMD EPYC).", "Of these, the runs added for the analysis of the shells (methods run: r²SCAN+rVV10) used 11 vCPU-minutes.", "Of these, the runs added for the analysis of the band edges (methods run: r²SCAN+rVV10) used 9.1 vCPU-minutes.", "A calculation may also rest on runs that weren't added for it."]}}